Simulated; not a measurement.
{"formula": "Hf2Zr4Sn3C3", "space_group": "C2/c", "property": "orbital make-up of the electronic states", "method": {"name": "r²SCAN, with Löwdin's projections of the states", "program": "our DFT code", "known_error": "In our tests on 61 crystals, our DFT code and VASP agreed within 0.05 eV on a centre and 1 point on a share nine times in ten, but another choice of orbitals often changes a share by 10 to 60% of itself, and typically moves a centre by 0.1 eV, or by 0.3 for an early metal's d and 0.7 for a metal's p."}, "notes": ["Our DFT code projects the states on free atoms' orbitals, made orthogonal by Löwdin's method, and our own script averages over energy, so counts and shares are approximate.", "A shell's centre is the mean energy of the middle 80% of its filled states, over all its element's atoms, and its marks are the means around their 10% and 90% points. Its count includes its share of the bonds, so a formally empty shell has one too.", "Energies are from the Fermi level, and states are counted down to −17 eV. A shell may have gaps between its marks, so its centre is a mean and needn't be a level. Weight in a distant band can pull a mark far out, and the centre too.", "Densities of states are of both spins, and are converged to about 5%, except beside narrow peaks and in dips. Those at the Fermi level are averaged over about 0.1 eV, so beside a steep edge they take in its tail.", "The rest of the states lies in shells that aren't named, such as most elements' outer s, or in no orbital, as between the atoms. Most metals' empty p shells aren't projected on, so their neighbours' counts and shares take in part of that weight.", "These states are calculated without spin–orbit coupling, which would split Hf 5d and Sn 5p."], "structure": {"cell": {"a": 10.085, "b": 5.823, "c": 14.954, "beta": 102.99}, "sites": [["Hf", "8f", 0.0562, 0.0839, 0.9168], ["Zr", "8f", 0.112, 0.4178, 0.086], ["Zr", "8f", 0.2207, 0.416, 0.414], ["Sn", "4e", 0, 0.5911, 0.25], ["Sn", "8f", 0.1629, 0.0795, 0.2497], ["C", "4c", 0.25, 0.25, 0], ["C", "8f", 0.0821, 0.2465, 0.5]], "relaxed_in": "r²SCAN", "starting_structure": "a calculated one from the Open Quantum Materials Database"}, "values": {"filled_shells": {"Hf 5d": {"electrons_per_atom": 3.0, "centre_eV": null, "lower_mark_eV": null, "upper_mark_eV": -0.8}, "Zr 4d": {"electrons_per_atom": 3.0, "centre_eV": -2.9, "lower_mark_eV": null, "upper_mark_eV": -0.7}, "Sn 5s": {"electrons_per_atom": 1.4, "centre_eV": -7.76, "lower_mark_eV": -10.0, "upper_mark_eV": -3.8}, "Sn 5p": {"electrons_per_atom": 2.8, "centre_eV": -3.15, "lower_mark_eV": null, "upper_mark_eV": -1.4}, "C 2p": {"electrons_per_atom": 3.3, "centre_eV": -3.64, "lower_mark_eV": -5.0, "upper_mark_eV": -2.6}}, "states_at_the_fermi_level_per_eV_per_atom": 0.37, "mean_states_per_eV_per_atom_in_ranges_from_the_fermi_level": {"−1.5 to 0 eV": 0.29, "−0.3 to 0 eV": 0.29, "0 to 0.3 eV": 0.41, "0 to 1.5 eV": 0.47}, "shares_at_the_fermi_level_percent": {"Zr 4d": 52, "Hf 5d": 21, "Sn 5p": 15, "C 2p": 4, "Sn 5s": 2, "the rest": 6}, "states_at_the_fermi_level_per_eV_per_atom_of_its_element": {"Hf 5d": 0.48, "Zr 4d": 0.58, "Sn 5s": 0.023, "Sn 5p": 0.22, "C 2p": 0.057}}, "ground_state": {"method": "r²SCAN", "program": "our DFT code", "energy_above_hull_meV_per_atom": 5, "magnetic_order": "none"}, "notes_on_the_results": {"notes": ["Part of Hf 5d lies far down, among the s bands, which pull its lower mark down to −8.5 eV, and can pull its centre too, which comes out at −3.15 eV, so neither is given as a value.", "Part of Zr 4d lies far down, among the s bands, which pull its lower mark down to −7.7 eV, so that isn't given as a value.", "Part of Sn 5p lies far down, among the s bands, which pull its lower mark down to −7.1 eV, so that isn't given as a value.", "Within 1.5 eV of the Fermi level the density of states, per eV and atom and averaged over about 0.1 eV, is highest (0.60) at the upper end of that range. Within 1.5 eV of the Fermi level it is lowest (0.24) at −0.95 eV."]}, "run_times": {"this_property": ["Our DFT code, r²SCAN single point with density of states (24 atoms, 7×7×7 k-mesh, 13×13×13 k-mesh for the density of states): 10 min on 16 vCPUs (Intel Xeon)."]}}